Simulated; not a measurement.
{"formula": "CdInAsS", "space_group": "R3m", "property": "Seebeck coefficient against doping and temperature", "of": {"carriers": "electrons"}, "method": {"name": "Boltzmann equation at a constant relaxation time, on r²SCAN's bands with spin–orbit coupling and without rVV10", "program": "The DFT code and BoltzTraP2 26.3.1", "known_error": "In our tests on 18 doped crystals with gaps under 1 eV in r²SCAN, it missed 76 measured coefficients by 24 μV/K in the median, and nine in ten by under 100."}, "notes": ["BoltzTraP2 interpolated the bands from 151 k-points that symmetry leaves distinct, and misses further points near the edges by about 1 meV.", "Each mass is that of one parabolic band with as many electrons and the same conductivity or Seebeck coefficient. Those are of the electrons alone, and count the undoped crystal's own among them.", "The values without an axis are for grains of all orientations side by side.", "While one sign of carrier conducts, the coefficient depends on how the relaxation time changes with energy, and not on its length. The second set of values has scattering in proportion to the density of states, which in doped crystals missed measurements by more, nearly always falling short, and sometimes had the wrong sign.", "The highest power factor is sought among the dopings of 10¹⁷ to 10²¹ per cm³ that give the coefficient the carriers' own sign, and leave the Fermi level within 0.5 eV of the gap.", "Doping only moves the Fermi level in the static crystal's bands, which is crude at 10²¹ per cm³. Phonon drag and polarons are left out, and whether the crystal can be so doped or so heated isn't calculated."], "caution": "Some of these results are doubtful; see the notes after them.", "structure": {"cell": {"a": 4.232, "c": 20.628}, "sites": [["Cd", "3a", 0, 0, 0], ["In", "3a", 0, 0, 0.4981], ["As", "3a", 0, 0, 0.8733], ["S", "3a", 0, 0, 0.3753]], "relaxed_in": "r²SCAN+rVV10", "starting_structure": "a calculated one, made by putting other elements into a structure from the Materials Project or the Crystallography Open Database and relaxing it with the learned potential PET-OMat"}, "values": {"net_doping_per_cm3": [1e+18, 1e+19, 1e+20, 1e+21], "seebeck_coefficient_microvolt_per_K": {"300 K": [-164, -53, null, null], "600 K": [-253, -104, null, null], "900 K": [-248, -148, null, null]}, "seebeck_coefficient_with_scattering_by_density_of_states_microvolt_per_K": {"300 K": [-110, -16, null, null], "600 K": [-186, -43, null, null], "900 K": [-214, -75, null, null]}, "seebeck_coefficient_by_axis_microvolt_per_K": {"a": {"300 K": [-162, -52, null, null], "600 K": [-250, -101, null, null], "900 K": [-230, -145, null, null]}, "c": {"300 K": [-169, -58, null, null], "600 K": [-262, -111, null, null], "900 K": [-296, -158, null, null]}}, "conductivity_over_relaxation_time_1e18_per_ohm_m_s": {"300 K": [0.35, 2.6, null, null], "600 K": [0.3, 2.4, null, null], "900 K": [0.36, 2.2, null, null]}, "conductivity_over_relaxation_time_by_axis_1e18_per_ohm_m_s": {"a": {"300 K": [0.39, 2.8, null, null], "600 K": [0.33, 2.6, null, null], "900 K": [0.4, 2.4, null, null]}, "c": {"300 K": [0.28, 2.2, null, null], "600 K": [0.25, 2.1, null, null], "900 K": [0.3, 2.0, null, null]}}, "undoped_seebeck_coefficient_microvolt_per_K": {"300 K": -447, "600 K": -276, "900 K": -194}, "undoped_seebeck_coefficient_with_scattering_by_density_of_states_microvolt_per_K": {"300 K": -774, "600 K": -396, "900 K": -262}, "undoped_seebeck_coefficient_by_axis_microvolt_per_K": {"a": {"300 K": -349, "600 K": -223, "900 K": -150}, "c": {"300 K": -822, "600 K": -453, "900 K": -331}}, "undoped_conductivity_over_relaxation_time_1e18_per_ohm_m_s": {"300 K": 9.1e-05, "600 K": 0.026, "900 K": 0.22}, "undoped_conductivity_over_relaxation_time_by_axis_1e18_per_ohm_m_s": {"a": {"300 K": 0.00011, "600 K": 0.029, "900 K": 0.25}, "c": {"300 K": 5.6e-05, "600 K": 0.018, "900 K": 0.16}}, "undoped_carriers_of_each_sign_per_cm3": {"300 K": 190000000000000.0, "600 K": 6.8e+16, "900 K": 6.9e+17}, "fermi_level_above_the_conduction_band_bottom_eV": {"300 K": [0.04, 0.2, null, null], "600 K": [-0.01, 0.18, null, null], "900 K": [-0.06, 0.15, null, null]}, "conductivity_mass_in_electron_masses": {"300 K": [0.08, 0.11, null, null], "600 K": [0.093, 0.12, null, null], "900 K": [0.11, 0.13, null, null]}, "seebeck_mass_in_electron_masses": {"300 K": [0.07, 0.084, null, null], "600 K": [0.076, 0.088, null, null], "900 K": [0.084, 0.094, null, null]}, "highest_power_factor_over_relaxation_time_1e10_W_per_m_K2_s": {"300 K": 0.97, "600 K": 2.7, "900 K": 5.0}, "doping_at_that_power_factor_per_cm3": {"300 K": 2e+18, "600 K": 6e+18, "900 K": 2e+19}, "seebeck_coefficient_at_that_power_factor_microvolt_per_K": {"300 K": -136, "600 K": -130, "900 K": -120}, "gap_of_these_bands_eV": 0.47}, "ground_state": {"method": "r²SCAN+rVV10", "program": "dft", "energy_above_hull_meV_per_atom": 20, "magnetic_order": "none"}, "notes_on_the_results": {"notes": ["The undoped crystal's own electrons and holes change the coefficient by 10 μV/K or more up to 10¹⁸ per cm³ at 900 K, and the second set's often at heavier doping and lower temperature too. Those values hang on the gap, and on giving electrons and holes the same relaxation time. r²SCAN usually makes a gap too narrow. HSE06 gives these bands a gap of 0.80 eV.", "The bands have a gap of 0.47 eV, against a gap of 0.58 eV without spin–orbit coupling.", "Within 0.3 eV of their bottom, the conduction bands have minima at Γ (one valley).", "The undoped values hang on the gap, and the coefficient above all on the assumption that electrons and holes have the same relaxation time. At 300 and 600 K they hold only for a perfect crystal, since a real one's defects can outnumber so few carriers.", "A null Seebeck coefficient at one doping is where the Fermi level would lie over 0.5 eV beyond the gap, which wasn't calculated.", "The remaining notes are on the crystal's structure and ground state.", "At its size, the gap in r²SCAN+rVV10 is typically 20 to 40% too narrow, by our tests, and can be under half the real one."]}, "run_times": {"this_property": ["r²SCAN single point, 2 runs (4 atoms): 3 s (108 k-points) and 4 s (392 k-points) on 4 vCPUs.", "r²SCAN single point with band energies, 4 runs (4 atoms, 242 k-points): from 5 s (bands at 19 k-points) to 9 s (bands at 150 k-points) on 4 vCPUs (Intel Xeon), summing to 28 s.", "r²SCAN+SOC single point with band energies, 4 runs (4 atoms, 196 k-points): from 30 s (bands at 48 k-points) to 49 s (bands at 56 k-points) on 4 vCPUs (AMD EPYC), summing to 2.6 min.", "BoltzTraP2, band interpolation and Boltzmann transport (4 atoms, 8 bands, 151 irreducible k-points): 12 s on 4 vCPUs (AMD EPYC).", "BoltzTraP2, band interpolation and search for valleys (4 atoms, 8 bands, 151 irreducible k-points): 12 s on 4 vCPUs (AMD EPYC).", "Together these used 14 vCPU-minutes."]}}